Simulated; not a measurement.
{"formula": "In2CrGeSe6", "space_group": "C2/c", "property": "refractive index and optical absorption", "method": {"name": "r²SCAN+rVV10 by independent particles, moved to HSE06's gap, without excitons, local fields, phonons or spin–orbit coupling", "program": "dft", "known_error": "We have no test on magnets, and in our tests on 54 other crystals with direct gaps over 1.2 eV, it missed the refractive index measured below the gap by 3% on average."}, "notes": ["In a magnet one shift for all transitions is crude, and those within an ion's own shell, which colour many such crystals, are missing.", "Spin–orbit coupling, which is left out, may change the gap and this spectrum.", "HSE06 can open a false gap in a magnetic chalcogenide, pnictide or intermetallic compound of V, Cr, Fe, Co or Ni that is really a metal, or make a real gap far too wide: in one of our tests three times the measured one.", "The onsets share the error of HSE06's gap. In our tests on 44 magnetic insulators of 3d metals, HSE06 missed the measured gap, mostly an edge of absorption, by 0.7 eV on average, and was usually too wide.", "The remaining notes are on the crystal's structure and ground state.", "r²SCAN+rVV10 can choose the wrong magnetic order, or give one to a crystal that really has none."], "caution": "The crystal's structure or ground state is in some doubt; see the notes after the results.", "values": {"refractive_index_at_long_wavelengths": 3.8, "electronic_permittivity": 14.4, "refractive_index_at_589_nm": 3.54, "refractive_index_at_589_nm_by_polarisation": {"at 26° from a": 3.26, "at 42° from c": 3.59, "at 41° from b": 3.77}, "birefringence_at_long_wavelengths": 0.442, "birefringence_at_589_nm": 0.514, "abbe_number": null, "onset_of_direct_absorption_at_1_per_μm_eV": 0.49, "onset_above_band_gap_eV": 0.02, "onset_of_direct_absorption_at_10_per_μm_eV": 1.29, "direct_absorption_at_589_nm_per_μm": 22, "efficiency_of_an_ideal_solar_cell_0.5_μm_thick_by_direct_absorption_percent": 12.8}, "structure": {"cell": {"a": 12.693, "b": 11.768, "c": 6.729, "beta": 100.36}, "sites": [["In", "8f", 0.1787, 0.0964, 0.2785], ["Cr", "4e", 0, 0.4156, 0.25], ["Ge", "4e", 0, 0.7393, 0.25], ["Se", "8f", 0.1054, 0.4236, 0.6099], ["Se", "8f", 0.1256, 0.2873, 0.1032], ["Se", "8f", 0.128, 0.1003, 0.6293]], "relaxed_in": "r²SCAN+rVV10", "starting_structure": "a calculated one from the Alexandria database"}, "ground_state": {"method": "r²SCAN+rVV10", "program": "dft", "energy_above_hull_meV_per_atom": 119, "magnetic_order": "antiferromagnetic"}, "notes_on_the_results": {"notes": ["Every transition is moved up by 0.20 eV, which makes the least direct gap 0.47 eV, as in HSE06. That is also its band gap.", "The transition across r²SCAN+rVV10's least direct gap is weak: its Kane energy 2|p|²/m is 0.10 eV, as a mean over polarisations. The first transition at that point whose mean Kane energy is 1 eV or more lies 1.69 eV higher.", "Some polarisation reaches 1 per μm at 0.47 eV, and at 0.64 eV all of them do, a spread of 0.17 eV. The first polarisation lies at 27° from b and the last at 41° from c, 35° apart. In between, the strongest absorption falls back to 1.8 per μm, at 0.60 eV.", "Up to 7 eV, the mean ε₂, smoothed by 0.1 eV, has peaks of 6.6 at 0.8 eV, 10 at 2.9 eV and 10 at 4.8 eV.", "Light of 589 nm lies above the direct gap, so the index there is the real part of a complex one, which we haven't tested and which can change fast with the wavelength. The mean index doesn't rise from 656 nm to 486, where it is 3.63 and 3.53, so it has no Abbe number.", "Sunlight (AM1.5G) offers 66.8 mA/cm² above the band gap of 0.47 eV, of which a film 500 nm thick on a mirror, with no reflection at its front, absorbs 65.3. With only the radiative loss of a perfect absorber with that gap, a film's efficiency would be 12.8%.", "The remaining notes are on the crystal's structure and ground state.", "Calculated moments can open a gap as narrow as this crystal's in one that is really a metal, as r²SCAN's do in TaSe₂, though a real gap may also be wider."]}, "run_times": {"this_property": ["HSE06 single point with band energies, 2 runs (40 atoms, 6 k-points, bands at 3 k-points, spin-polarised): 70 s to 3.4 min each on 32 vCPUs.", "PBEsol+U single point, 6 runs (40 atoms, 4 k-points, spin-polarised): 21 to 48 s each on 4 vCPUs (Intel Xeon), summing to 3.2 min.", "PBEsol+U search for the lowest filling of the orbitals (40 atoms, 4 k-points, spin-polarised, light settings): 71 s on 4 vCPUs (Intel Xeon).", "r²SCAN+rVV10 single point with independent-particle optics (40 atoms, 112 k-points, 56-point k-mesh for the optics, 500 bands, k·p interpolation between the k-points, spin-polarised): 5.5 min on 16 vCPUs (AMD EPYC).", "r²SCAN+rVV10 single point with independent-particle optics (40 atoms, 112 k-points, 1 k-point for the optics, 70 empty bands, spin-polarised): 14 min on 16 vCPUs (AMD EPYC).", "Together these used 7.9 vCPU-hours."]}}